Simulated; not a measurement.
{"property": "migration barrier, by several methods", "host": "BAs", "host_structure": "zinc-blende", "defect": "interstitial Mn", "charge": 1, "unpaired_electrons": 4, "definition": "The highest point of the lowest path that was found on which the guest can travel without end in at least one direction, counted from the defect's lowest form (a form is a relaxed local minimum), at a fixed charge and spin. As for diffusion in equilibrium, the path needn't pass through that form, though a guest that starts there has to get out of it first. The guest may take a host atom's site while that atom stays beside it (within 3.3 Å for the lowest form, unless the path has a lower one, and about 4.7 Å on the way, or 0.3 Å more in the larger cell). It leaves out the energy to form the defect, and any trapping at others. That path is r²SCAN's, for travel in all three dimensions. A rough first look in r²SCAN tried the charges +3, +2, +1 and 0, and set aside +3, for which it had no lowest form that held its carriers. This one was taken as the lowest of the rest over part of the gap. It needn't be the stable one at a given Fermi level.", "in_every_method": "The structures are r²SCAN's, in fixed supercells on the host's r²SCAN lattice, and the other methods' values are at those. A method shares the doubts of those that it builds on. There is no zero-point, thermal or spin–orbit term, and the two functionals have no added dispersion term. The number of unpaired electrons is held. A charged cell has a uniform background, and no correction, which would nearly cancel in a barrier.", "check_against_measurements": "Only the two functionals were set against measurements of anything like this defect. The search can miss a lower form or path, which no later method would mend, and a measured barrier can include trapping or be along a harder direction.", "methods": [{"method": "r²SCAN", "program": "dft", "how": "Plane-wave PAW DFT, on the host's r²SCAN lattice, with the supercell fixed and all atoms free. Forms were relaxed from many starts and joined by climbing-image elastic bands, in r²SCAN at 420 eV, in 64 sites with 2×2×2 k-points. The search then went on from its low forms and hops in 216 sites with one mean-value k-point. In all it took 123 relaxations and 82 bands in r²SCAN. r²SCAN's barrier is from single points on the deciding structures, at 520 eV with 2×2×2 k-points. Those runs were made earlier, and aren't among the times below.", "known_error": "It missed 10 loosely measured barriers of interstitials, most in nitrides, by 0.43 eV on average (at worst 1.15 too low).", "barrier_eV": 1.56}, {"method": "HSE06", "program": "dft", "how": "r²SCAN's value, plus the change from r²SCAN to HSE06 in self-consistent single points, in 64 sites at 520 eV with 2×2×2 k-points.", "known_error": "With its own structures it did about as well as r²SCAN on those.", "barrier_eV": 1.54}, {"method": "RPA+ on r²SCAN's orbitals", "program": "dft", "how": "r²SCAN's value, plus the change from r²SCAN to exact exchange with random-phase correlation and a local short-range correction, evaluated once on r²SCAN's orbitals. That is for the whole cell of 64 sites at 500 eV, without the cores' correlation, at the one k-point (½, ½, 0).", "known_error": "It wasn't checked on this sort of defect, and was no nearer than r²SCAN to other guests' measured barriers. Another k-point moved its change by up to 0.24 eV in a test with a small gap, and by 0.03 or less in four others.", "barrier_eV": 1.57, "each_run_with_its_scf": ["20.3 minutes on 32 vCPUs, with 23 GiB", "17.8 minutes on 32 vCPUs, with 23 GiB"]}, {"method": "RPA+ on HSE06's orbitals", "program": "dft", "how": "HSE06's value, plus the change from HSE06 to exact exchange with random-phase correlation and a local short-range correction, evaluated once on HSE06's orbitals. That is for the whole cell of 64 sites at 500 eV, without the cores' correlation, at the one k-point (½, ½, 0).", "known_error": "It wasn't checked on this sort of defect, and was no nearer than r²SCAN to other guests' measured barriers. Other k-points moved its change by up to 0.05 eV in five hops in Si and Ge.", "barrier_eV": 1.56, "each_run_with_its_scf": ["24.8 minutes on 32 vCPUs, with 28 GiB", "25.9 minutes on 32 vCPUs, with 28 GiB"]}, {"method": "CCSD(T) embedded in RPA+", "program": "dft", "how": "The value in RPA+ on HSE06's orbitals, plus the change when coupled cluster with singles, doubles and perturbative triples replaces it for a region around the defect, in the same cell and at the same k-point. It keeps about 8 to 11 virtual natural orbitals for each occupied one, with an MP2 correction for more. The rest of the crystal stays in RPA+.", "known_error": "It wasn't checked on this sort of defect, and was no nearer than r²SCAN to other guests' measured barriers. A larger region or more virtual orbitals moved it by up to 0.03 eV in five simple closed-shell hops.", "why_null": "It wasn't run, since a region of whole shells, with all the nearest neighbours of the atoms that change, would have over about 33 occupied orbitals, the limit that was set for these machines' memory.", "barrier_eV": null}], "structures": {"about": "r²SCAN's places in the smaller cell, in Å, of the atoms near the change, at the minimum and then at the saddle, where like atoms are paired by nearness. The saddle needn't lie beside the minimum, so the arrows needn't show a single hop, and an atom's periodic image may be nearer to the guest than the place that is shown.", "unit_cell_ang": [[4.784, 0.0, 0.0], [0.0, 4.784, 0.0], [0.0, 0.0, 4.784]], "supercell_ang": [[0.0, 0.0, 9.568], [9.568, 0.0, 0.0], [0.0, 9.568, 0.0]], "atoms": ["Mn 0.00 0.00 0.00 → -0.85 -0.82 -0.62", "B -1.20 -1.21 1.20 → -1.13 -1.28 1.30", "B 1.22 -1.27 -1.22 → 1.26 -1.27 -1.20", "B -1.27 1.23 -1.23 → -1.27 1.29 -1.23", "B 1.23 1.23 1.27 → 1.18 1.18 1.18", "As -2.51 0.02 -0.02 → -2.69 0.23 -0.03", "As 0.02 -2.52 -0.02 → 0.19 -2.67 0.04", "As 0.00 0.00 -2.47 → 0.03 0.06 -2.55", "As 2.47 0.00 0.00 → 2.40 -0.01 0.00", "As 0.00 2.48 0.00 → -0.01 2.40 -0.01", "As 0.02 0.02 2.51 → 0.02 -0.01 2.41", "As -2.40 -2.39 -2.39 → -2.37 -2.36 -2.38", "B -3.62 -1.21 -1.22 → -3.66 -1.16 -1.22", "B -1.22 -3.62 -1.22 → -1.17 -3.64 -1.20", "B -1.21 -1.21 -3.61 → -1.19 -1.19 -3.65"]}, "run_times": ["r²SCAN single point, in the DFT code, 2 runs (65 atoms): 34 to 37 s each on 16 vCPUs (AMD EPYC).", "HSE06 single point, in the DFT code, 2 runs (65 atoms): 178 to 424 s each on 16 vCPUs (AMD EPYC).", "RPA+ single point on r²SCAN's orbitals, in the DFT code, 2 runs (65 atoms): 1,071 to 1,218 s each on 32 vCPUs (AMD EPYC).", "RPA+ single point on HSE06's orbitals, in the DFT code, 2 runs (65 atoms): 1,491 to 1,555 s each on 32 vCPUs (AMD EPYC)."]}